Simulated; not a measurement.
{"material": "GaN with Y on 16.7% of the cation sites, as a (0001) film at -3% biaxial strain", "wanted": "its permittivity, stiffness and piezoelectric constants", "series": ["GaN with 8 X on cation sites, in a cell of 48 formula units, as a film at -3% strain: the element X changes", "Wurtzites with 8 Y on cation sites, in a cell of 48 formula units, as a film at -3% strain: the host changes", "GaN with n Y on cation sites, in a cell of 48 formula units, as a film at -3% strain: the number n changes", "GaN with 8 Y on cation sites, in a cell of 48 formula units, as a film: the strain changes"], "method": "Plane-wave PAW DFT in our DFT code, at 0 K, in a neutral periodic cell of 48 formula units, Ga40Y8N48, with a smooth cutoff centred at 570 eV (510 in HSE06). Structures were searched with the learned potential PET-MAD, and relaxed on the forces of r²SCAN+rVV10. The cations are in one fixed quasi-random arrangement. The film is a bulk cell with no surfaces, whose plane is held at this strain from the same composition's stress-free wurtzite phase (positive is tensile). Its height is free. Values in r²SCAN, PBEsol and LDA are each relaxed again in that functional, on its own lattice. Gaps are between the last filled and the first empty level on four k-points that include Γ, after a search for lower electronic states, and HSE06's are on the r²SCAN+rVV10 structures. Optical permittivities and Born charges are by perturbation theory, on k-points that our DFT code refines. The ions' harmonic response, the stiffness and the Berry phases are by finite differences on a shifted 2×2×2 k-mesh.", "definitions": "Permittivities are relative and at fixed strain, stiffnesses are at fixed field, and piezoelectric constants are the proper ones. All are those of one domain, with no part from moving walls, hopping defects or a change of phase. Axis 3 is c, from a cation to the anion that it bonds along c, and the tensors are averaged about it. d33f = e33/C33 and e31f = e31 − e33·C13/C33 are a clamped film's, kt² = e33²/(e33² + ε₀·ε33·C33), and the sound speed is the longitudinal one at open circuit. Stiffnesses are the slopes of the stress in the strained state, and C13 is that of σ3. The effective polar frequency is that at which one vibration with all the Born charges' strength would give the ions' part of the permittivity. The shifts are means along axis 3, for a field or a strain along it, and linearity is tested only there. Coordinations are Hoppe's effective ones.", "known_errors": ["Mean errors of r²SCAN+rVV10 against measurements at room temperature, with marks that were set beforehand: undoped wurtzites' stiffness, 5% on 15 values (mark 10%); undoped wurtzites' piezoelectric constants, 17% on 6 values (mark 20%); undoped wurtzites' static permittivity, 8% on 5 values (mark 15%); d33 in wurtzite alloys other than AlScN, 57% on 4 values (mark 30%), which misses; their gain in d33, 37% on 6 changes with doping (mark 50%); wurtzites' optical permittivity, 12% on 11 values (mark 10%) and 37% on 5 changes with doping (mark 50%), which misses.", "For GaN alone, the sizes were off by these amounts: static permittivity +0 to +1% (2 values); stiffness −2 to +5% (5 values); optical permittivity +1% (1 value).", "Most alloys' measured values are films' or resonators', and laboratories differ by up to about half, so that error may not all be the method's. Strained films, GaN's piezoelectric constants and hosts other than AlN, GaN and ZnO weren't checked against measurements.", "Against denser k-meshes, in three alloys, the semilocal permittivities, stiffnesses and e33 moved by 0.2% at most, and the shears' e by under 2%.", "In 8 polar cells VASP, along our DFT code's patterns of shifts, differed on average by 12.6% in the ions' part of ε33, 1.2% in e33 and 0.3% in C33.", "In 12 nitride alloys, the standard deviation between two or three quasi-random arrangements was 0 to 8% in e33, 1 to 12% in d33f and 0 to 5% in ε33."], "phases": {"wurtzite": {"static_permittivity_33": {"r²SCAN+rVV10": 11.72, "r²SCAN": 11.82, "PBEsol": 12.36, "LDA": 11.93}, "static_permittivity_11": {"r²SCAN+rVV10": 10.22, "r²SCAN": 10.23, "PBEsol": 10.78, "LDA": 10.49}, "optical_permittivity_33": {"r²SCAN+rVV10": 5.91, "r²SCAN": 5.89, "PBEsol": 6.43, "LDA": 6.28}, "optical_permittivity_11": {"r²SCAN+rVV10": 5.63, "r²SCAN": 5.61, "PBEsol": 6.13, "LDA": 6.0}, "e33_C_per_m2": {"r²SCAN+rVV10": 0.68, "r²SCAN": 0.62, "PBEsol": 0.65, "LDA": 0.71}, "e31_C_per_m2": {"r²SCAN+rVV10": -0.74, "r²SCAN": -0.72, "PBEsol": -0.71, "LDA": -0.75}, "e15_C_per_m2": {"r²SCAN+rVV10": -0.59, "r²SCAN": -0.56, "PBEsol": -0.56, "LDA": -0.6}, "d33f_pm_per_V": {"r²SCAN+rVV10": 1.99, "r²SCAN": 1.84, "PBEsol": 1.99, "LDA": 2.05}, "e31f_C_per_m2": {"r²SCAN+rVV10": -0.99, "r²SCAN": -0.94, "PBEsol": -0.96, "LDA": -1.02}, "thickness_coupling_kt2_percent": {"r²SCAN+rVV10": 1.3, "r²SCAN": 1.1, "PBEsol": 1.2, "LDA": 1.4}, "C33_GPa": {"r²SCAN+rVV10": 342, "r²SCAN": 338, "PBEsol": 324, "LDA": 346}, "C11_GPa": {"r²SCAN+rVV10": 316, "r²SCAN": 315, "PBEsol": 300, "LDA": 317}, "C12_GPa": {"r²SCAN+rVV10": 162, "r²SCAN": 159, "PBEsol": 154, "LDA": 165}, "C13_GPa": {"r²SCAN+rVV10": 127, "r²SCAN": 123, "PBEsol": 121, "LDA": 131}, "C44_GPa": {"r²SCAN+rVV10": 62, "r²SCAN": 63, "PBEsol": 59, "LDA": 61}, "sound_speed_along_c_km_per_s": {"r²SCAN+rVV10": 7.53, "r²SCAN": 7.5, "PBEsol": 7.33, "LDA": 7.48}, "gap_eV": {"r²SCAN+rVV10": 2.37, "r²SCAN": 2.38, "PBEsol": 1.91, "LDA": 2.09, "HSE06": 3.27}, "lattice_constants_A": {"r²SCAN+rVV10": [3.186, 5.372], "r²SCAN": [3.193, 5.382], "PBEsol": [3.189, 5.378], "LDA": [3.159, 5.332]}, "what_explains_them_in_r²SCAN+rVV10": {"c_over_a": 1.686, "mean_u": 0.3714, "least_and_most_buckling_of_a_column_A": [0.41, 0.79], "volume_per_cation_site_A3": 23.61, "density_g_per_cm3": 6.114, "by_element": {"Ga": {"coordination": 4.0, "bond_A": 1.935, "bader_charge_e": 1.65, "born_charge_11_33_e": [2.62, 2.78], "shift_against_N_pm_per_MV_per_cm": 0.23, "shift_against_N_pm_per_percent_of_strain": 0.5}, "Y": {"coordination": 4.0, "bond_A": 2.189, "bader_charge_e": 1.98, "born_charge_11_33_e": [3.31, 3.44], "shift_against_N_pm_per_MV_per_cm": 0.38, "shift_against_N_pm_per_percent_of_strain": 2.45}, "N": {"coordination": 3.7, "bond_A": 1.953, "bader_charge_e": -1.7, "born_charge_11_33_e": [-2.74, -2.89]}}, "mean_stress_in_the_plane_GPa": -10.8, "effective_polar_frequency_11_33_per_cm": [539, 505], "ions'_part_of_the_permittivity_33": {"linear": 5.81, "between fields of ±1 MV/cm": 5.81}, "with_the_ions_clamped": {"e33_C_per_m2": -1.0, "C33_GPa": 429}, "ions'_part_of_e33_C_per_m2": {"linear": 1.68, "between strains of ±0.5%": 1.68}}, "second_code": {"method": "VASP 6.6.1, in r²SCAN+rVV10 at 600 eV on a shifted 2×2×2 k-mesh, from its own forces, stresses and Berry phases at our DFT code's structure, with the ions free only along our DFT code's patterns of shifts", "ions'_part_of_the_permittivity_33": {"our DFT code": 5.81, "VASP": 5.73}, "e33_C_per_m2": {"our DFT code": 0.68, "VASP": 0.72}, "C33_GPa": {"our DFT code": 342, "VASP": 345}}}}, "changes": {"from": "GaN with Y on 16.7% of the cation sites, as a (0001) film at 0% biaxial strain", "the wurtzite phase's static permittivity along c": {"r²SCAN+rVV10": -0.83, "r²SCAN": -0.83, "PBEsol": -0.92, "LDA": -0.88, "methods_agree_on_the_sign": "yes"}, "the wurtzite phase's e33, in C/m²": {"r²SCAN+rVV10": -0.68, "r²SCAN": -0.67, "PBEsol": -0.7, "LDA": -0.72, "methods_agree_on_the_sign": "yes"}, "the wurtzite phase's d33 with its plane clamped, in pm/V": {"r²SCAN+rVV10": -2.81, "r²SCAN": -2.76, "PBEsol": -3.06, "LDA": -2.98, "methods_agree_on_the_sign": "yes"}, "the wurtzite phase's thickness coupling kt², in %": {"r²SCAN+rVV10": -4.2, "r²SCAN": -3.9, "PBEsol": -4.3, "LDA": -4.5, "methods_agree_on_the_sign": "yes"}, "the wurtzite phase's C33, in GPa": {"r²SCAN+rVV10": 59, "r²SCAN": 57, "PBEsol": 57, "LDA": 62, "methods_agree_on_the_sign": "yes"}}, "r²SCAN+rVV10_structure_of_the_wurtzite_phase": {"cell_A": [[9.558, 0.0, 0.0], [0.0, 11.036, 0.0], [0.0, 0.0, 10.743]], "fractional_positions": {"Ga": "0.0009 0.0008 0.9977; 0.1620 0.2476 0.9967; 0.9966 0.1628 0.2452; 0.1628 0.4089 0.2452; 0.9943 0.9996 0.4977; 0.1553 0.2506 0.4949; 0.9973 0.1663 0.7476; 0.1650 0.4100 0.7525; 0.0065 0.5036 0.9944; 0.1569 0.7556 0.0039; 0.0009 0.6741 0.2471; 0.1600 0.9263 0.2460; 0.9954 0.5015 0.5068; 0.1568 0.7556 0.4971; 0.9974 0.6676 0.7478; 0.1559 0.9194 0.7529; 0.3287 0.9996 0.9980; 0.4983 0.2518 0.0055; 0.3289 0.1735 0.2426; 0.5108 0.4038 0.2464; 0.5060 0.2460 0.4902; 0.3280 0.1600 0.7516; 0.3288 0.4907 0.0149; 0.5003 0.7516 0.9994; 0.4998 0.9261 0.2529; 0.5045 0.7525 0.5094; 0.5011 0.9190 0.7505; 0.8326 0.2534 0.9904; 0.6709 0.1618 0.2549; 0.6740 0.9961 0.4981; 0.8335 0.2489 0.5059; 0.6678 0.1611 0.7396; 0.8409 0.4185 0.7513; 0.6678 0.5023 0.0007; 0.8406 0.7500 0.9933; 0.8405 0.9184 0.2528; 0.6736 0.4995 0.5126; 0.8354 0.7488 0.5077; 0.6732 0.6713 0.7509; 0.8390 0.9153 0.7455", "Y": "0.3328 0.0073 0.5002; 0.5098 0.3965 0.7595; 0.3263 0.6704 0.2350; 0.3311 0.4902 0.4885; 0.3260 0.6715 0.7638; 0.6679 0.0052 0.0015; 0.8468 0.4117 0.2548; 0.6698 0.6763 0.2579", "N": "0.9969 0.0041 0.1805; 0.1580 0.2465 0.1787; 0.9935 0.1638 0.4318; 0.1344 0.4080 0.4233; 0.9977 0.0047 0.6811; 0.1638 0.2458 0.6824; 0.9976 0.1657 0.9304; 0.1670 0.4124 0.9361; 0.0235 0.5153 0.1733; 0.1458 0.7699 0.1798; 0.9955 0.6639 0.4333; 0.1485 0.9155 0.4254; 0.0059 0.5005 0.6898; 0.1459 0.7618 0.6776; 0.0040 0.6661 0.9292; 0.1640 0.9181 0.9362; 0.3310 0.0060 0.1869; 0.5056 0.2384 0.1855; 0.3286 0.1931 0.4212; 0.5296 0.4077 0.4290; 0.3266 0.9940 0.7045; 0.4945 0.2179 0.6670; 0.3327 0.1685 0.9369; 0.4970 0.4190 0.9610; 0.3371 0.4731 0.1980; 0.5030 0.7746 0.1733; 0.3323 0.6847 0.4469; 0.5166 0.9104 0.4327; 0.3267 0.4888 0.6918; 0.5140 0.7576 0.6884; 0.3271 0.6615 0.9762; 0.4838 0.9102 0.9290; 0.6716 0.9985 0.2061; 0.8304 0.2319 0.1713; 0.6734 0.1624 0.4373; 0.8337 0.4152 0.4603; 0.6715 0.9958 0.6855; 0.8328 0.2512 0.6879; 0.6610 0.1898 0.9182; 0.8376 0.4212 0.9369; 0.6613 0.4959 0.1781; 0.8488 0.7613 0.1735; 0.6683 0.6642 0.4622; 0.8356 0.9109 0.4372; 0.6819 0.5074 0.6926; 0.8368 0.7512 0.6880; 0.6681 0.6690 0.9366; 0.8492 0.9108 0.9249"}}, "run_times": ["one phase's search with PET-MAD, and its r²SCAN+rVV10 relaxations in our DFT code (96 atoms): 162 s on 4 vCPUs (AMD EPYC).", "one phase's search with PET-MAD, and its r²SCAN+rVV10 relaxations in our DFT code (96 atoms): 152 s on 8 vCPUs (AMD EPYC).", "one phase's r²SCAN+rVV10 relaxations in our DFT code as a clamped film, with starts and steps from PET-MAD (96 atoms): 254 s on 8 vCPUs (Intel Xeon).", "r²SCAN+rVV10 relaxations and responses to fields and strains, for 1 phase, in our DFT code (96 atoms): 3,539 s on 16 vCPUs (AMD EPYC).", "the phases relaxed again in r²SCAN, in our DFT code, with steps from PET-MAD (96 atoms): 100 s on 8 vCPUs (Intel Xeon).", "r²SCAN relaxations and responses to fields and strains, for 1 phase, in our DFT code (96 atoms): 7,456 s on 16 vCPUs (Intel Xeon).", "the phases relaxed again in PBEsol, in our DFT code, with steps from PET-MAD (96 atoms): 195 s on 8 vCPUs (Intel Xeon).", "PBEsol relaxations and responses to fields and strains, for 1 phase, in our DFT code (96 atoms): 4,686 s on 16 vCPUs (AMD EPYC 9755).", "the phases relaxed again in LDA, in our DFT code, with steps from PET-MAD (96 atoms): 61 s on 8 vCPUs (AMD EPYC).", "LDA relaxations and responses to fields and strains, for 1 phase, in our DFT code (96 atoms): 4,215 s on 16 vCPUs (Intel Xeon).", "HSE06 single points in our DFT code, with a search for lower electronic states (96 atoms): 14 s on one H100."]}